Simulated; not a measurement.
{"reaction": "GeCl3(NEt2) → GeCl3(NHEt) + C2H4", "what": "Loss of an alkene from NEt2 in trichloro(diethylamino)germane, in the gas", "ligands": {"NEt2": "diethylamido", "NHEt": "ethylamido"}, "about": "Each species is calculated as one uncharged molecule in vacuum, in its lowest form found, whatever its form in a real solid, liquid or vapour. Molecules are chosen to fill series, and some have never been made.", "series": ["Loss of an alkene from NEt2 in MCl3(NEt2), in the gas", "Loss of an alkene from X in GeCl3X, in the gas", "Loss of an alkene from NEt2 in Ge(NEt2)Z3, in the gas"], "method": {"program": "The DFT code, in Gaussian basis sets, with all electrons and scalar relativity (X2C).", "structures": "Shapes, conformers and spins were searched with the learned potential OrbMol-v2. The lowest few of each spin were then relaxed in PBE0-D3(BJ), which also gave the harmonic vibrations. That used x2c-TZVPPall on C and H, and the energies' basis on other atoms.", "energies": "Single points on those structures, each with a search for lower electronic states, in x2c-TZVPPall (quadruple zeta from K on) with added diffuse functions, and with no counterpoise correction. Open shells are unrestricted, and so is a singlet where that lowers it. Each species has the spin that is lowest in ωB97M-V, which is the main method. ωB97M(2) is a double hybrid.", "CCSD(T)": "On restricted Hartree–Fock orbitals, in x2c-TZVPPall, plus MP2's change on going to x2c-QZVPPall with added diffuse functions. Hf to Hg instead have cc-pwCVTZ-PP and cc-pwCVQZ-PP, with core potentials. The valence is correlated, with any shells just under it, and the rest is frozen. It isn't extrapolated to a complete basis.", "thermal_terms": "An ideal gas at 1 bar, of rigid rotors with PBE0-D3(BJ)'s unscaled harmonic vibrations. The entropy of modes under about 100 cm⁻¹ is damped by Grimme's formula. Only one conformer counts, so entropies and free energies of floppy molecules are rough. All the methods share these terms, and the spin–orbit shift.", "charges_and_bond_orders": "Intrinsic charges and spin populations come from the DFT code's own form of intrinsic atomic orbitals, and bond orders are Wiberg–Mayer indices in similar orbitals.", "spin_orbit_coupling": "Only degenerate radicals' first-order lowering is counted, from their PBE0 orbitals, or for a free atom from the DFT code's built-in PBE atom."}, "check_against_measurements": "This kind of step is unchecked, as the check had no such case. On 16 measured enthalpies of reductive elimination (of H2, CH4, SiH4 or a halogen, mostly from groups 13 and 14), ωB97M-V is off by a mean of 11 kJ/mol (3.7%), and passes the marks that were set beforehand.", "check_of_the_search": "Of 139 random reactions that were searched again, with 2.5 times the effort and other random starts, 0 of 263 species and 2 of 32 saddles came out over 4 kJ/mol lower. The largest fall in a barrier was 41 kJ/mol (13%). The reaction enthalpies moved by a mean of 0.1 kJ/mol (0.04%). That leaves out 1 whose repeat hadn't ended.", "products_less_reactants": {"enthalpy_at_298_K_kJ_per_mol": {"ωB97M-V": 75.7, "PBE0-D3(BJ)": 88.8, "r²SCAN-D4": 78.8, "ωB97M(2)": 78.1, "CCSD(T)": 73.6}, "agreement": "The 5 values agree on its sign. They span 15 kJ/mol, or 20% of ωB97M-V's.", "its_parts_kJ_per_mol": {"ωB97M-V electronic energy": 87.0, "spin–orbit shift": 0.0, "PBE0-D3(BJ) zero-point energy": -14.6, "heating to 298 K": 3.3}, "PBE0-D3(BJ)_entropy_at_298_K_J_per_mol_K": 169, "ωB97M-V_Gibbs_energy_at_1_bar_kJ_per_mol": {"298 K": 25, "500 K": -10, "700 K": -45}, "D3(BJ)_dispersion's_part_of_PBE0's_value_kJ_per_mol": 16.5}, "barrier": {"path": "One step, in the reactant's spin, in which a hydrogen moves from the alkyl group's second carbon to the ligand's donor atom, whose bond to that group breaks. No other mechanism was searched, and one may be faster.", "search": "It's the lowest found in 24 tries with the learned potential OrbMol-v2, refined in PBE0-D3(BJ). It was followed downhill to both sides in PBE0-D3(BJ) too.", "check_against_measurements": "This kind of step is unchecked, as the check had no such case. A check on 9 measured activation energies (of β-hydride elimination from alkyls of B, Al and Ga, and of the decay of SiH4, Si2H6 and GeH4) missed its marks, as only 5 gave a saddle in PBE0. With ωB97M-V added for such saddles, 9 of the same cases give one, and ωB97M-V is off by a mean of 10 kJ/mol (6.3%), and most on Si2H6, whose saddle lies under its products. Its changes between like molecules are 83% off, and too few are clear for a verdict.", "from_the_separate_reactants_to_the_saddle_without_tunnelling": {"enthalpy_at_298_K_kJ_per_mol": {"ωB97M-V": 300.0, "PBE0-D3(BJ)": 284.9, "r²SCAN-D4": 269.2, "ωB97M(2)": 300.2, "CCSD(T)": 298.7}, "agreement": "The 5 values agree on its sign. They span 31 kJ/mol, or 10% of ωB97M-V's.", "its_parts_kJ_per_mol": {"ωB97M-V electronic energy": 318.2, "spin–orbit shift": 0.0, "PBE0-D3(BJ) zero-point energy": -18.3, "heating to 298 K": 0.1}, "PBE0-D3(BJ)_entropy_at_298_K_J_per_mol_K": -1, "ωB97M-V_Gibbs_energy_at_1_bar_kJ_per_mol": {"298 K": 300, "500 K": 300, "700 K": 299}, "D3(BJ)_dispersion's_part_of_PBE0's_value_kJ_per_mol": -2.4}, "saddle_in_PBE0-D3(BJ)": {"imaginary_wavenumber_cm⁻¹": 1077, "breaking": [{"bond": "C–H", "length_Å": 1.742, "order": 0.25}, {"bond": "N–C", "length_Å": 1.608, "order": 0.78}], "forming": [{"bond": "N–H", "length_Å": 1.132, "order": 0.59}], "moving_hydrogen's_intrinsic_charge_e": 0.3, "centre's_intrinsic_charge_e": 1.04, "atoms_Å": "Ge 0.000 0.000 0.000; Cl 0.472 1.005 1.832; Cl -0.876 -1.907 0.425; Cl -1.436 1.150 -1.060; C 2.809 -1.745 0.257; C 2.788 -0.407 -0.446; N 1.515 -0.092 -1.146; C 1.349 -0.904 -2.525; C 1.922 0.073 -3.448; H 2.563 -2.566 -0.417; H 3.809 -1.926 0.654; H 2.112 -1.778 1.096; H 3.554 -0.351 -1.225; H 2.985 0.401 0.261; H 0.279 -1.099 -2.616; H 1.876 -1.845 -2.379; H 1.234 0.546 -4.140; H 1.747 0.759 -1.856; H 2.896 -0.152 -3.867"}}, "rates": {"method": "Transition-state theory for this one path, with no tunnelling or recrossing. It's capped where the step or its reverse would outrun the collisions of hard spheres 5 Å across. It's the forward rate alone, in the high-pressure limit, so a small molecule at a reactor's pressure can be far slower, and a surface far faster. The rates aren't checked against measurements, and an error of 10 kJ/mol changes one 8-fold at 300 °C. The methods share their entropies, whose error can be tenfold too, and isn't in the spread.", "200 °C": {"log10_of_the_rate_per_s": {"ωB97M-V": -20.1, "PBE0-D3(BJ)": -18.5, "r²SCAN-D4": -16.7, "ωB97M(2)": -20.1, "CCSD(T)": -20.0}, "spread_across_methods_in_powers_of_ten": 3.4, "in_ωB97M-V": {"set_by": "the saddle", "ΔH_kJ_per_mol": 301, "log10_of_the_prefactor_of_exp(−ΔH/RT)_per_s": 13.1}}, "300 °C": {"log10_of_the_rate_per_s": {"ωB97M-V": -14.2, "PBE0-D3(BJ)": -12.9, "r²SCAN-D4": -11.4, "ωB97M(2)": -14.3, "CCSD(T)": -14.1}, "spread_across_methods_in_powers_of_ten": 2.8, "in_ωB97M-V": {"set_by": "the saddle", "ΔH_kJ_per_mol": 301, "log10_of_the_prefactor_of_exp(−ΔH/RT)_per_s": 13.2}}, "400 °C": {"log10_of_the_rate_per_s": {"ωB97M-V": -10.1, "PBE0-D3(BJ)": -8.9, "r²SCAN-D4": -7.7, "ωB97M(2)": -10.1, "CCSD(T)": -10.0}, "spread_across_methods_in_powers_of_ten": 2.4, "in_ωB97M-V": {"set_by": "the saddle", "ΔH_kJ_per_mol": 301, "log10_of_the_prefactor_of_exp(−ΔH/RT)_per_s": 13.3}}}, "species": [{"species": "GeCl3(NEt2)", "name": "trichloro(diethylamino)germane", "formula": "C4H10Cl3GeN", "spin": "singlet", "starts_relaxed": {"by the learned potential": 32, "by DFT, until clearly higher": 3}, "in_PBE0-D3(BJ)": {"bonds_to_the_centre": [{"ligand": "Cl", "count": 2, "distances_Å": {"Ge–Cl": 2.125}, "bond_order": 0.89, "relaxed_force_constant_N_per_m": 261, "ligand's_intrinsic_charge_e": -0.28}, {"ligand": "Cl", "count": 1, "distances_Å": {"Ge–Cl": 2.147}, "bond_order": 0.83, "relaxed_force_constant_N_per_m": 234, "ligand's_intrinsic_charge_e": -0.31}, {"ligand": "NEt2", "count": 1, "distances_Å": {"Ge–N": 1.794}, "bond_order": 0.9, "relaxed_force_constant_N_per_m": 352, "ligand's_intrinsic_charge_e": -0.22}], "angles_degrees": {"Cl–Ge–Cl": [106, 107, 109], "Cl–Ge–N": [109, 110, 115]}, "centre's_charge_e": {"intrinsic": 1.1, "Bader": 2.03}, "dipole_moment_D": 3.07, "highest_filled_level_eV": -7.16, "orbital_gap_eV": 5.68, "zero_point_energy_kJ_per_mol": 378.1, "entropy_at_298_K_J_per_mol_K": 482, "strongest_harmonic_infrared_bands_[cm⁻¹,km/mol]": [[426, 72], [446, 79], [1214, 88], [3056, 59], [3132, 65]], "atoms_Å": "Ge 0.000 0.000 0.000; Cl 0.349 1.142 1.757; Cl -0.789 -1.897 0.624; Cl -1.541 0.923 -1.139; C 3.170 -1.661 0.038; C 2.773 -0.233 -0.299; N 1.496 -0.084 -0.987; C 1.364 -0.744 -2.282; C 2.326 -0.188 -3.314; H 3.287 -2.273 -0.858; H 4.124 -1.668 0.568; H 2.423 -2.138 0.676; H 3.543 0.231 -0.923; H 2.732 0.364 0.613; H 0.342 -0.586 -2.634; H 1.497 -1.830 -2.194; H 2.209 0.892 -3.407; H 3.366 -0.400 -3.060; H 2.128 -0.644 -4.286"}}, {"species": "GeCl3(NHEt)", "name": "trichloro(ethylamino)germane", "formula": "C2H6Cl3GeN", "spin": "singlet", "starts_relaxed": {"by the learned potential": 24, "by DFT, until clearly higher": 3}, "in_PBE0-D3(BJ)": {"bonds_to_the_centre": [{"ligand": "Cl", "count": 2, "distances_Å": {"Ge–Cl": 2.122}, "bond_order": 0.89, "relaxed_force_constant_N_per_m": 267, "ligand's_intrinsic_charge_e": -0.28}, {"ligand": "Cl", "count": 1, "distances_Å": {"Ge–Cl": 2.141}, "bond_order": 0.84, "relaxed_force_constant_N_per_m": 243, "ligand's_intrinsic_charge_e": -0.31}, {"ligand": "NHEt", "count": 1, "distances_Å": {"Ge–N": 1.793}, "bond_order": 0.91, "relaxed_force_constant_N_per_m": 350, "ligand's_intrinsic_charge_e": -0.24}], "angles_degrees": {"Cl–Ge–Cl": [106, 108, 110], "Cl–Ge–N": [108, 109, 115]}, "centre's_charge_e": {"intrinsic": 1.12, "Bader": 2.04}, "dipole_moment_D": 2.81, "highest_filled_level_eV": -7.78, "orbital_gap_eV": 6.24, "zero_point_energy_kJ_per_mol": 229.3, "entropy_at_298_K_J_per_mol_K": 432, "strongest_harmonic_infrared_bands_[cm⁻¹,km/mol]": [[430, 68], [448, 92], [533, 88], [1141, 97], [3015, 36]], "atoms_Å": "Ge 0.000 0.000 0.000; Cl -1.001 1.517 -1.094; Cl -0.120 -1.855 -1.025; Cl -1.031 -0.278 1.856; C 4.060 0.007 0.693; C 2.615 -0.336 0.987; N 1.722 0.471 0.161; H 4.267 1.054 0.924; H 4.730 -0.606 1.299; H 4.288 -0.161 -0.360; H 2.408 -0.214 2.057; H 2.430 -1.387 0.748; H 1.833 1.465 0.310"}}, {"species": "C2H4", "name": "ethylene", "formula": "C2H4", "smiles": "C=C", "spin": "singlet"}], "run_times": ["search over shapes, conformers and spins, with the learned potential OrbMol-v2, 3 runs (6 to 19 atoms): 14 to 140 s each on 4 vCPUs (AMD EPYC).", "PBE0-D3(BJ) relaxations and vibrations, in the DFT code, 2 runs (13 to 19 atoms): 237 to 503 s each on 8 vCPUs (AMD EPYC).", "single points in four functionals, with PBE0's charges and bond orders, in the DFT code, 3 runs (13 to 19 atoms): 103 to 176 s each on 8 vCPUs (AMD EPYC).", "PBE0-D3(BJ) relaxations and vibrations, in the DFT code (6 atoms): 10 s on 4 vCPUs (AMD EPYC).", "single points in four functionals, with PBE0's charges and bond orders, in the DFT code (6 atoms): 17 s on 4 vCPUs (AMD EPYC).", "CCSD(T) in a triple-zeta basis, and MP2 in a quadruple-zeta one, in the DFT code, 2 runs (19 atoms): 486 to 604 s each on 32 vCPUs (AMD EPYC, Intel Xeon).", "CCSD(T) in a triple-zeta basis, and MP2 in a quadruple-zeta one, in the DFT code (13 atoms): 176 s on 16 vCPUs (AMD EPYC).", "CCSD(T) in a triple-zeta basis, and MP2 in a quadruple-zeta one, in the DFT code (6 atoms): 5 s on 4 vCPUs (AMD EPYC).", "search for the saddle point, with the learned potential OrbMol-v2 (19 atoms): 422 s on 4 vCPUs (AMD EPYC).", "PBE0-D3(BJ) saddle search and vibrations, in the DFT code (19 atoms): 795 s on 8 vCPUs (AMD EPYC)."]}